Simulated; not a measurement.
{"formula": "Ag2Au8Al3", "space_group": "Cmmm", "property": "Mössbauer parameters", "of": {"nucleus": "197Au"}, "method": {"name": "r²SCAN", "program": "dft", "known_error": "Those of linear gold(I) were 11 to 38% too small, and those of square-planar gold(III) up to 1.9 mm/s off, most of all where the measured one is near zero."}, "notes": ["Spin–orbit coupling is left out, which can move the gradients at and beside Au. In our tests it moved some heavy elements' by next to nothing, and Bi's in Bi₂Se₃ by over half.", "Where the asymmetry is near 1, the signs and Vzz's axis say little.", "The line was fitted to shifts from −1.47 to +2.45 mm/s, so one outside that range may be further off."], "caution": "Some of these results are doubtful; see the notes after them.", "values": {"sites": {"Au1": {"isomer_shift_mm_per_s": null, "quadrupole_splitting_mm_per_s": -1.1, "Vzz_1e21_V_per_m2": -9.08, "asymmetry": 0.96, "Vzz_axis": "along c"}, "Au2": {"isomer_shift_mm_per_s": null, "quadrupole_splitting_mm_per_s": 2.05, "Vzz_1e21_V_per_m2": 16.9, "asymmetry": 0.97}, "Au3": {"isomer_shift_mm_per_s": null, "quadrupole_splitting_mm_per_s": 1.3, "Vzz_1e21_V_per_m2": 12.2, "asymmetry": 0.15, "Vzz_axis": "at 68° to its shortest bond (to Al)"}}}, "structure": {"cell": {"a": 7.785, "b": 14.813, "c": 4.206}, "sites": [["Ag", "4i", 0, 0.2426, 0], ["Au", "4j", 0, 0.1108, 0.5], ["Au", "4j", 0, 0.3692, 0.5], ["Au", "8p", 0.2359, 0.3905, 0], ["Al", "2a", 0, 0, 0], ["Al", "4h", 0.281, 0, 0.5]], "relaxed_in": "r²SCAN", "starting_structure": "a calculated one from the Alexandria database"}, "ground_state": {"method": "r²SCAN", "program": "dft", "energy_above_hull_meV_per_atom": 87, "magnetic_order": "none"}, "notes_on_the_results": {"notes": ["The parameters are for atoms at rest. Velocities are for the γ ray of 77.3 keV. The splitting has the sign of eQVzz, for the ground level's tabulated quadrupole moment Q of +547 mb (Stone, IAEA, INDC(NDS)-0833, 2021). A site's number counts its element's sites in the structure's order.", "At Au1 the isomer shift comes out as +2.56 mm/s.", "At Au1, a coarser mesh of k-points changes the quadrupole splitting by 0.11 mm/s.", "At Au2 the isomer shift comes out as +2.70 mm/s.", "At Au2 the asymmetry is so near 1 that the quadrupole splitting and Vzz have no sign.", "At Au3 the isomer shift comes out as +2.48 mm/s.", "By Löwdin's projections in the DFT code, Au1's d orbitals hold 9.67 electrons, and dxy + dx²−y² − (dxz + dyz)/2 − dz² is +0.02, with z along the axis of Vzz; Au2's d orbitals hold 9.69 electrons, and dxy + dx²−y² − (dxz + dyz)/2 − dz² is 0.00, with z along the axis of Vzz; Au3's d orbitals hold 9.68 electrons, and dxy + dx²−y² − (dxz + dyz)/2 − dz² is −0.05, with z along the axis of Vzz. These counts move charge from anions to cations, so they compare only between sites with like neighbours, and to about 0.03 electron. A positive imbalance makes Vzz more positive, but uneven p orbitals, which aren't counted, often outweigh it.", "The isomer shift is against a source in Pt, from the density at the nucleus by a straight line that is fitted to the measured shifts of 12 sites. It misses those by nearly a fifth of their range, so the shift isn't given as a value."]}, "run_times": {"this_property": ["r²SCAN single point with electric field gradients (13 atoms, 792 k-points): 1.8 min on 4 vCPUs (Intel Xeon).", "r²SCAN single point with electric field gradients on a coarser k-mesh as a check (13 atoms, 360 k-points): 70 s on 4 vCPUs (Intel Xeon).", "r²SCAN single point (13 atoms, 360 k-points): 22 s on 16 vCPUs (Intel Xeon).", "Together these used 18 vCPU-minutes."]}}